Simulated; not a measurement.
{"formula": "GdTbCu2O4", "space_group": "P-3m1", "property": "refractive index and optical absorption", "method": {"name": "r²SCAN by independent particles, moved to HSE06's gap, without excitons, local fields, phonons or spin–orbit coupling", "program": "our DFT code", "known_error": "We have no test on magnets or with 4f electrons held in the core, and in our tests on 54 other crystals with direct gaps over 1.2 eV, it missed the refractive index measured below the gap by 3% on average."}, "notes": ["In a magnet one shift for all transitions is crude, and those within an ion's own shell, which colour many such crystals, are missing. The 4f electrons of Tb are held in the core, so every transition from or to them is missing, and the real crystal can absorb light below these onsets. r²SCAN misplaces the f levels of Gd, so the transitions from or to them are unreliable.", "Spin–orbit coupling, which is left out, may lower the onsets.", "The onsets share the error of HSE06's gap. In our tests on 80 compounds of Cu or Ag, HSE06 missed the measured gap by 0.35 eV on average, and was usually too narrow.", "The remaining notes are on the crystal's structure and ground state.", "Tb is calculated as trivalent, with its 4f electrons held in the core, so their moment and levels are left out. Its PAW file is pslibrary's, regenerated with an added f projector that was set by agreement with VASP.", "r²SCAN binds monovalent Cu in oxides too weakly against divalent Cu and the metal, by about 0.1 eV for each Cu atom in our test against measurement. So it makes Cu₂O unstable against CuO and Cu, though the real one is stable. Tb's filled 4f level can really lie above the anions' bands, and narrow the gap greatly.", "The gap in r²SCAN is usually too narrow, unless a real 4f level lies inside it.", "r²SCAN can choose the wrong magnetic order, or give one to a crystal that really has none."], "structure": {"cell": {"a": 3.586, "c": 11.331}, "sites": [["Gd", "1a", 0, 0, 0], ["Tb", "1b", 0, 0, 0.5], ["Cu", "2d", "1/3", "2/3", 0.2512], ["O", "2d", "1/3", "2/3", 0.092], ["O", "2d", "1/3", "2/3", 0.4105]], "relaxed_in": "r²SCAN", "starting_structure": "a calculated one from the Open Quantum Materials Database"}, "values": {"refractive_index_at_long_wavelengths": 2.08, "electronic_permittivity": 4.32, "refractive_index_at_589_nm": 2.17, "refractive_index_at_589_nm_by_polarisation": {"across c": 2.22, "along c": 2.05}, "birefringence_at_long_wavelengths": 0.139, "birefringence_at_589_nm": 0.177, "abbe_number": 16, "onset_of_direct_absorption_at_1_per_μm_eV": 4.02, "onset_above_band_gap_eV": 0.1, "onset_of_direct_absorption_at_10_per_μm_eV": 4.07, "direct_absorption_at_589_nm_per_μm": 0, "efficiency_of_an_ideal_solar_cell_0.5_μm_thick_by_direct_absorption_percent": 0.0}, "ground_state": {"method": "r²SCAN", "program": "our DFT code", "energy_above_hull_meV_per_atom": 23, "magnetic_order_without_the_4f_moments_of_Tb": "antiferromagnetic"}, "notes_on_the_results": {"notes": ["Every transition is moved up by 1.04 eV, which makes the least direct gap 4.01 eV, as in HSE06. The band gap in HSE06 is 3.92 eV, and without phonons nothing is absorbed between the two.", "The transition across r²SCAN's least direct gap is allowed: its Kane energy 2|p|²/m is 2.43 eV, as a mean over polarisations (3.6 across c and 0.00 along c). That is summed over the 3 transitions within about 0.03 eV of the lowest.", "The polarisations' onsets lie close together: their spread, from where one reaches 1 per μm to where all do, is 0.06 eV.", "Up to 11 eV, the mean ε₂, smoothed by 0.1 eV, has peaks of 6.3 at 4.8 eV, 2.8 at 6.1 eV and 4.2 at 8.8 eV."]}, "run_times": {"this_property": ["Our DFT code, HSE06 single point with band energies (32 atoms, 18 k-points, bands at 7 k-points, spin-polarised): 15 min on 32 vCPUs (Intel Xeon).", "Our DFT code, r²SCAN single point with independent-particle optics (32 atoms, 144 k-points, 354 bands, k·p interpolation between the k-points, spin-polarised): 12 min on 16 vCPUs (Intel Xeon).", "Our DFT code, r²SCAN single point with independent-particle optics (32 atoms, 144 k-points, 1 k-point for the optics, 121 empty bands, spin-polarised): 4.4 min on 16 vCPUs (Intel Xeon).", "Together these used 12 vCPU-hours."]}}